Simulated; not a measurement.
{"series": "Responses to fields and strains: GaN with n B on cation sites, in a cell of 48 formula units, as a film at +2% strain", "what_changes": "the number n", "about": "These values are gathered from the members' own records, and the series may have further members that aren't given here. A pair of members is compared in the methods that have both. The methods disagree on it if two put it in opposite orders, each by more than any stated margin, and it's otherwise too close to tell if one is within that margin. Signs are counted likewise. A percentage is null where the mean size is within the margin. Agreement between methods doesn't show that they're right.", "quantities": [{"quantity": "the wurtzite phase's static permittivity along c", "methods_and_checks": ["DFT, for one domain at 0 K, from structures that the learned potential PET-MAD proposed. Each functional has its own relaxations. Against measurements, the static permittivity of stress-free cells in r²SCAN+rVV10 had errors of +0 to +1% (2 values) in GaN."], "members": [{"member": "n = 0 (Ga48N48)", "r²SCAN+rVV10": 10.78, "r²SCAN": 10.85, "PBEsol": 11.48, "LDA": 10.97}, {"member": "n = 2 (Ga46B2N48)", "r²SCAN+rVV10": 10.85, "r²SCAN": 10.92, "PBEsol": 11.51, "LDA": 11.0}, {"member": "n = 4 (Ga44B4N48)", "r²SCAN+rVV10": 11.04, "r²SCAN": 11.13, "PBEsol": 11.63, "LDA": 11.12}, {"member": "n = 8 (Ga40B8N48)", "r²SCAN+rVV10": 11.06, "r²SCAN": 11.12, "PBEsol": 11.68, "LDA": 11.28}], "agreement": {"margin": 0.05, "all methods": {"on_each_member's_sign": {"agree": 4, "disagree": 0}, "on_each_pair's_order": {"agree": 4, "disagree": 0, "too_close_to_tell": 2}}, "r²SCAN against r²SCAN+rVV10": {"on_each_member's_sign": {"agree": 4, "disagree": 0}, "on_each_pair's_order": {"agree": 5, "disagree": 0, "too_close_to_tell": 1}, "mean_difference": 0.0725, "mean_absolute_difference_as_percent_of_the_mean_size": 0.7, "mean_absolute_difference_in_changes_between_members_as_percent_of_their_mean_size": 8.7}, "PBEsol against r²SCAN+rVV10": {"on_each_member's_sign": {"agree": 4, "disagree": 0}, "on_each_pair's_order": {"agree": 4, "disagree": 0, "too_close_to_tell": 2}, "mean_difference": 0.643, "mean_absolute_difference_as_percent_of_the_mean_size": 5.9, "mean_absolute_difference_in_changes_between_members_as_percent_of_their_mean_size": 35.9}, "LDA against r²SCAN+rVV10": {"on_each_member's_sign": {"agree": 4, "disagree": 0}, "on_each_pair's_order": {"agree": 4, "disagree": 0, "too_close_to_tell": 2}, "mean_difference": 0.16, "mean_absolute_difference_as_percent_of_the_mean_size": 1.5, "mean_absolute_difference_in_changes_between_members_as_percent_of_their_mean_size": 44.7}}}, {"quantity": "the wurtzite phase's e33, in C/m²", "methods_and_checks": ["DFT, for one domain at 0 K, from structures that the learned potential PET-MAD proposed. Each functional has its own relaxations. This quantity wasn't checked against measurements in GaN."], "members": [{"member": "n = 0 (Ga48N48)", "r²SCAN+rVV10": 1.02, "r²SCAN": 0.96, "PBEsol": 0.97, "LDA": 1.03}, {"member": "n = 2 (Ga46B2N48)", "r²SCAN+rVV10": 0.99, "r²SCAN": 0.93, "PBEsol": 0.96, "LDA": 1.02}, {"member": "n = 4 (Ga44B4N48)", "r²SCAN+rVV10": 0.93, "r²SCAN": 0.86, "PBEsol": 0.92, "LDA": 0.97}, {"member": "n = 8 (Ga40B8N48)", "r²SCAN+rVV10": 0.95, "r²SCAN": 0.88, "PBEsol": 0.97, "LDA": 1.05}], "agreement": {"margin": 0.015, "all methods": {"on_each_member's_sign": {"agree": 4, "disagree": 0}, "on_each_pair's_order": {"agree": 3, "disagree": 2, "too_close_to_tell": 1}}, "r²SCAN against r²SCAN+rVV10": {"on_each_member's_sign": {"agree": 4, "disagree": 0}, "on_each_pair's_order": {"agree": 6, "disagree": 0}, "mean_difference": -0.065, "mean_absolute_difference_as_percent_of_the_mean_size": 6.7, "mean_absolute_difference_in_changes_between_members_as_percent_of_their_mean_size": 12.9}, "PBEsol against r²SCAN+rVV10": {"on_each_member's_sign": {"agree": 4, "disagree": 0}, "on_each_pair's_order": {"agree": 3, "disagree": 0, "too_close_to_tell": 3}, "mean_difference": -0.0175, "mean_absolute_difference_as_percent_of_the_mean_size": 2.8, "mean_absolute_difference_in_changes_between_members_as_percent_of_their_mean_size": 74.2}, "LDA against r²SCAN+rVV10": {"on_each_member's_sign": {"agree": 4, "disagree": 0}, "on_each_pair's_order": {"agree": 3, "disagree": 2, "too_close_to_tell": 1}, "mean_difference": 0.045, "mean_absolute_difference_as_percent_of_the_mean_size": 4.6, "mean_absolute_difference_in_changes_between_members_as_percent_of_their_mean_size": 90.3}}}, {"quantity": "the wurtzite phase's d33 with its plane clamped, in pm/V", "methods_and_checks": ["DFT, for one domain at 0 K, from structures that the learned potential PET-MAD proposed. Each functional has its own relaxations. This quantity wasn't checked against measurements in GaN."], "members": [{"member": "n = 0 (Ga48N48)", "r²SCAN+rVV10": 2.81, "r²SCAN": 2.67, "PBEsol": 2.85, "LDA": 2.82}, {"member": "n = 2 (Ga46B2N48)", "r²SCAN+rVV10": 2.65, "r²SCAN": 2.51, "PBEsol": 2.71, "LDA": 2.69}, {"member": "n = 4 (Ga44B4N48)", "r²SCAN+rVV10": 2.43, "r²SCAN": 2.28, "PBEsol": 2.53, "LDA": 2.52}, {"member": "n = 8 (Ga40B8N48)", "r²SCAN+rVV10": 2.33, "r²SCAN": 2.19, "PBEsol": 2.5, "LDA": 2.55}], "agreement": {"margin": 0.05, "all methods": {"on_each_member's_sign": {"agree": 4, "disagree": 0}, "on_each_pair's_order": {"agree": 5, "disagree": 0, "too_close_to_tell": 1}}, "r²SCAN against r²SCAN+rVV10": {"on_each_member's_sign": {"agree": 4, "disagree": 0}, "on_each_pair's_order": {"agree": 6, "disagree": 0}, "mean_difference": -0.143, "mean_absolute_difference_as_percent_of_the_mean_size": 5.6, "mean_absolute_difference_in_changes_between_members_as_percent_of_their_mean_size": 1.8}, "PBEsol against r²SCAN+rVV10": {"on_each_member's_sign": {"agree": 4, "disagree": 0}, "on_each_pair's_order": {"agree": 5, "disagree": 0, "too_close_to_tell": 1}, "mean_difference": 0.0925, "mean_absolute_difference_as_percent_of_the_mean_size": 3.6, "mean_absolute_difference_in_changes_between_members_as_percent_of_their_mean_size": 25.9}, "LDA against r²SCAN+rVV10": {"on_each_member's_sign": {"agree": 4, "disagree": 0}, "on_each_pair's_order": {"agree": 5, "disagree": 0, "too_close_to_tell": 1}, "mean_difference": 0.09, "mean_absolute_difference_as_percent_of_the_mean_size": 3.5, "mean_absolute_difference_in_changes_between_members_as_percent_of_their_mean_size": 41.0}}}, {"quantity": "the wurtzite phase's thickness coupling kt², in %", "methods_and_checks": ["DFT, for one domain at 0 K, from structures that the learned potential PET-MAD proposed. Each functional has its own relaxations. This quantity wasn't checked against measurements in GaN."], "members": [{"member": "n = 0 (Ga48N48)", "r²SCAN+rVV10": 2.9, "r²SCAN": 2.6, "PBEsol": 2.7, "LDA": 2.9}, {"member": "n = 2 (Ga46B2N48)", "r²SCAN+rVV10": 2.7, "r²SCAN": 2.4, "PBEsol": 2.5, "LDA": 2.7}, {"member": "n = 4 (Ga44B4N48)", "r²SCAN+rVV10": 2.3, "r²SCAN": 1.9, "PBEsol": 2.2, "LDA": 2.4}, {"member": "n = 8 (Ga40B8N48)", "r²SCAN+rVV10": 2.2, "r²SCAN": 1.9, "PBEsol": 2.3, "LDA": 2.6}], "agreement": {"margin": 0.15, "all methods": {"on_each_member's_sign": {"agree": 4, "disagree": 0}, "on_each_pair's_order": {"agree": 4, "disagree": 0, "too_close_to_tell": 2}}, "r²SCAN against r²SCAN+rVV10": {"on_each_member's_sign": {"agree": 4, "disagree": 0}, "on_each_pair's_order": {"agree": 5, "disagree": 0, "too_close_to_tell": 1}, "mean_difference": -0.325, "mean_absolute_difference_as_percent_of_the_mean_size": 12.9, "mean_absolute_difference_in_changes_between_members_as_percent_of_their_mean_size": 12.0}, "PBEsol against r²SCAN+rVV10": {"on_each_member's_sign": {"agree": 4, "disagree": 0}, "on_each_pair's_order": {"agree": 5, "disagree": 0, "too_close_to_tell": 1}, "mean_difference": -0.1, "mean_absolute_difference_as_percent_of_the_mean_size": 5.9, "mean_absolute_difference_in_changes_between_members_as_percent_of_their_mean_size": 40.0}, "LDA against r²SCAN+rVV10": {"on_each_member's_sign": {"agree": 4, "disagree": 0}, "on_each_pair's_order": {"agree": 4, "disagree": 0, "too_close_to_tell": 2}, "mean_difference": 0.125, "mean_absolute_difference_as_percent_of_the_mean_size": 5.0, "mean_absolute_difference_in_changes_between_members_as_percent_of_their_mean_size": 52.0}}}, {"quantity": "the wurtzite phase's C33, in GPa", "methods_and_checks": ["DFT, for one domain at 0 K, from structures that the learned potential PET-MAD proposed. Each functional has its own relaxations. Against measurements, the stiffness of stress-free cells in r²SCAN+rVV10 had errors of −2 to +5% (5 values) in GaN."], "members": [{"member": "n = 0 (Ga48N48)", "r²SCAN+rVV10": 362.0, "r²SCAN": 359.0, "PBEsol": 343.0, "LDA": 367.0}, {"member": "n = 2 (Ga46B2N48)", "r²SCAN+rVV10": 374.0, "r²SCAN": 370.0, "PBEsol": 354.0, "LDA": 379.0}, {"member": "n = 4 (Ga44B4N48)", "r²SCAN+rVV10": 381.0, "r²SCAN": 377.0, "PBEsol": 361.0, "LDA": 387.0}, {"member": "n = 8 (Ga40B8N48)", "r²SCAN+rVV10": 408.0, "r²SCAN": 404.0, "PBEsol": 389.0, "LDA": 414.0}], "agreement": {"margin": 1.5, "all methods": {"on_each_member's_sign": {"agree": 4, "disagree": 0}, "on_each_pair's_order": {"agree": 6, "disagree": 0}}, "r²SCAN against r²SCAN+rVV10": {"on_each_member's_sign": {"agree": 4, "disagree": 0}, "on_each_pair's_order": {"agree": 6, "disagree": 0}, "mean_difference": -3.75, "mean_absolute_difference_as_percent_of_the_mean_size": 1.0, "mean_absolute_difference_in_changes_between_members_as_percent_of_their_mean_size": 2.1}, "PBEsol against r²SCAN+rVV10": {"on_each_member's_sign": {"agree": 4, "disagree": 0}, "on_each_pair's_order": {"agree": 6, "disagree": 0}, "mean_difference": -19.5, "mean_absolute_difference_as_percent_of_the_mean_size": 5.1, "mean_absolute_difference_in_changes_between_members_as_percent_of_their_mean_size": 2.8}, "LDA against r²SCAN+rVV10": {"on_each_member's_sign": {"agree": 4, "disagree": 0}, "on_each_pair's_order": {"agree": 6, "disagree": 0}, "mean_difference": 5.5, "mean_absolute_difference_as_percent_of_the_mean_size": 1.4, "mean_absolute_difference_in_changes_between_members_as_percent_of_their_mean_size": 2.8}}}]}